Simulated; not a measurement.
{"molecule": "Hf(NH2)(NMe2)3", "what": "The cross section and rate for the ionisation of amidotris(dimethylamido)hafnium by electrons, with its polarisability, in the gas", "formula": "C6H20HfN4", "ligands": {"NH2": "amido", "NMe2": "dimethylamido"}, "about": "Each species is calculated as one molecule in vacuum, in its lowest form found. Molecules are chosen to fill series, and some have never been made.", "series": ["The ions of Hf(NMe2)3X, in the gas", "The ions of Hf(NH2)X3, in the gas", "The ions of Hf(NH2)₄₋ₙ(NMe2)ₙ, in the gas", "The ions of Hf(NH2)(NMe2)ₙ, in the gas"], "method": {"structure": "The lowest form found of the neutral, a singlet, from starts that the learned potential OrbMol-v2 proposed. It was relaxed in ωB97X-D3(BJ), in PySCF.", "cross_section": "The binary-encounter-Bethe (BEB) model of Kim and Rudd (Phys. Rev. A 50, 3954), a formula with no fitted constant, on the binding and kinetic energies of Hartree–Fock orbitals from PySCF 2.15.1. Those are in def2-TZVP. The level with the largest share (94%) of the orbital that ωB97X-D3(BJ)'s ion lacks is moved to ωB97M-V's vertical ionisation energy, as is any that lies above that, and the others keep Hartree–Fock's energies, which are often too deep. The rates depend strongly on those levels, so they're rougher than the peak. It's the total over all the ions that a collision gives, but leaves out excitation followed by autoionisation. Orbitals of like energies are listed together. Atoms beyond Ne have that basis uncontracted, and SBKJC core potentials, after Huo and Kim (Chem. Phys. Lett. 319, 576). Ionisation from those cores is left out.", "on_G₀W₀'s_levels": "The same sum, on ωB97X-D3(BJ)'s orbitals in that basis, with their binding energies from PySCF's G₀W₀ (density-fitted, by analytic continuation), and with no level moved. Each estimates a band of the photoelectron spectrum, without spin–orbit coupling, though beyond about 20 eV a real band often breaks up into satellites. Levels that DFT puts deeper than 40 eV only keep DFT's energies, and are marked so. A level's make-up is Löwdin's, in the free atoms' orbitals.", "dipole_and_polarisability": "ωB97M-V without its VV10 term, in PySCF, with all electrons in x2c-TZVPPall and diffuse functions. The polarisability is the electronic part alone, from the dipole in small static fields."}, "checks_against_measurements": ["On 1 measured peak cross section of a transition metal's compound, BEB on Hartree–Fock's levels is off by 0.30 Å² (2.0%), but that is too few to judge. BEB on G₀W₀'s levels is off by 9.7%.", "The rates, and the cross sections away from the peak, aren't checked.", "On 23 measured first photoelectron bands of transition metals' compounds (mostly closed shells), G₀W₀ is off by a mean of 0.25 eV (2.6%) and at most 0.7 eV, which passes the limit of 5% that was set beforehand. Their deeper levels aren't checked.", "On 16 measured polarisabilities (of hydrides, halides, three metallocenes and OsO4), ωB97M-V is off by a mean of 0.31 Å³ (3.6%), which passes the limit of 6% that was set beforehand, as do its trends. It had no case like this one, so this counts as unchecked."], "vertical_ionisation_energy_eV": {"ωB97M-V": 7.64, "PBE0-D3(BJ)": 7.3, "r²SCAN-D4": 7.01, "B2GP-PLYP-D3(BJ)": 7.6}, "Hartree–Fock_orbitals_[binding_eV,kinetic_eV,electrons]": [[8.9, 39.9, 2, "moved to the ionisation energy"], [9.2, 39.5, 4], [10.3, 37.8, 2], [12.2, 41.3, 6], [13.6, 34.3, 4], [13.8, 33.8, 2], [13.9, 39.4, 2], [14.4, 27.3, 6], [16.0, 33.5, 6], [16.5, 28.2, 6], [16.7, 28.8, 6], [17.2, 27.9, 2], [22.1, 39.7, 6], [25.6, 36.7, 6], [29.1, 49.8, 2], [31.6, 47.0, 6], [44.0, 42.8, 6], [80.5, 33.1, 2], [305.9, 436.0, 12], [422.0, 601.9, 8]], "BEB_cross_section_Å²": {"8 eV": 0.0759, "10 eV": 0.744, "12 eV": 1.92, "15 eV": 4.48, "20 eV": 10.7, "30 eV": 20.2, "50 eV": 28.2, "70 eV": 30.1, "100 eV": 29.5, "200 eV": 23.6, "500 eV": 13.9, "1000 eV": 8.43}, "its_peak": {"eV": 76, "Å²": 30.2}, "BEB_rate_coefficient_for_Maxwellian_electrons_m³_per_s": {"kT = 2 eV": {"value": 1.1e-15, "with_the_methods'_highest_and_lowest_ionisation_energies": [1.1e-15, 1.4e-15]}, "kT = 3 eV": {"value": 7.1e-15, "with_the_methods'_highest_and_lowest_ionisation_energies": [7.1e-15, 8e-15]}, "kT = 5 eV": {"value": 4.1e-14, "with_the_methods'_highest_and_lowest_ionisation_energies": [4.1e-14, 4.4e-14]}, "kT = 10 eV": {"value": 2.1e-13, "with_the_methods'_highest_and_lowest_ionisation_energies": [2.1e-13, 2.1e-13]}}, "on_G₀W₀'s_levels": {"G₀W₀_levels_[binding_eV,kinetic_eV,electrons,make-up]": [[7.9, 41.0, 2, "72% N 2p"], [8.1, 41.0, 2, "73% N 2p"], [8.3, 40.0, 2, "64% N 2p"], [9.1, 38.5, 2, "81% N 2p"], [11.0, 42.8, 6, "45% N 2p"], [12.4, 38.9, 2, "44% N 2p, 24% C 2p"], [12.6, 36.7, 2, "35% C 2p, 32% N 2p"], [12.9, 34.2, 4, "50% C 2p, 32% H 1s"], [13.6, 28.0, 6, "59% C 2p, 38% H 1s"], [14.8, 33.9, 6, "48% C 2p, 27% N 2p"], [15.2, 29.0, 6, "46% C 2p, 25% H 1s"], [15.4, 27.9, 2, "51% C 2p, 25% H 1s"], [15.4, 30.1, 4, "34% N 2p, 33% C 2p"], [15.8, 27.9, 2, "46% C 2p, 23% N 2p"], [19.6, 40.7, 6, "32% H 1s, 23% C 2p"], [22.6, 37.9, 6, "48% C 2s, 31% H 1s"], [25.0, 50.5, 2, "61% N 2s, 30% H 1s"], [26.8, 47.6, 6, "41% N 2s, 27% C 2s"], [39.2, 42.7, 6, "96% Hf 5p"], [71.9, 33.5, 2, "96% Hf 5s", "DFT's"], [279.9, 435.5, 12, "99% C 1s", "DFT's"], [391.0, 601.4, 8, "100% N 1s", "DFT's"]], "BEB_cross_section_Å²": {"8 eV": 0.014, "10 eV": 1.21, "12 eV": 2.86, "15 eV": 6.34, "20 eV": 14.0, "30 eV": 24.6, "50 eV": 33.1, "70 eV": 34.8, "100 eV": 33.7, "200 eV": 26.6, "500 eV": 15.5, "1000 eV": 9.39}, "its_peak": {"eV": 72, "Å²": 34.8}, "BEB_rate_coefficient_for_Maxwellian_electrons_m³_per_s": {"kT = 2 eV": 1.6e-15, "kT = 3 eV": 9.9e-15, "kT = 5 eV": 5.4e-14, "kT = 10 eV": 2.6e-13}, "agreement": "Its first level, at 7.92 eV, is 4% above ωB97M-V's vertical ionisation energy without its spin–orbit shift. Its peak is 15% above that on Hartree–Fock's levels, and its rate at kT = 3 eV is 40% above theirs."}, "in_ωB97M-V": {"dipole_moment_D": 0.44, "mean_polarisability_Å³": 23.5}, "atoms_in_ωB97X-D3(BJ)_Å": "Hf 0.000 0.000 0.000; N 1.590 -1.295 -0.291; H 1.557 -2.219 -0.702; H 2.543 -1.118 -0.001; C -2.048 -2.020 -0.429; N -1.693 -1.003 0.542; C -2.577 -0.956 1.682; H -2.015 -3.043 -0.004; H -1.343 -2.004 -1.285; H -3.059 -1.862 -0.853; H -3.621 -0.731 1.386; H -2.593 -1.916 2.235; H -2.253 -0.169 2.383; C 0.826 0.718 2.706; N 0.534 1.346 1.430; C 0.678 2.784 1.448; H 1.867 0.905 3.038; H 0.148 1.069 3.510; H 0.704 -0.380 2.636; H 0.444 3.200 0.456; H 1.710 3.092 1.712; H -0.002 3.257 2.184; C 0.649 1.491 -2.586; N -0.419 1.023 -1.725; C -1.734 1.301 -2.264; H 0.607 1.025 -3.592; H 0.613 2.590 -2.729; H 1.634 1.244 -2.154; H -1.905 2.389 -2.393; H -1.882 0.829 -3.257; H -2.516 0.918 -1.589", "run_times": ["ωB97X-D3(BJ) relaxations of a neutral species, with its vibrations, and its single points in four functionals and with spin–orbit coupling, and its ions at that structure, its Hartree–Fock orbitals and its dipole in small fields, in PySCF (31 atoms): 2,706 s on 16 vCPUs (AMD EPYC).", "ωB97X-D3(BJ) single points of a neutral and its cation, with the neutral's Hartree–Fock orbitals and G0W0 levels, in PySCF (31 atoms): 397 s on 16 vCPUs (AMD EPYC)."]}